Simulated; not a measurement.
{"formula": "Hf2Rh2SbAs", "space_group": "Pm", "property": "orbital make-up of the electronic states", "method": {"name": "r²SCAN, with Löwdin's projections of the states", "program": "our DFT code", "known_error": "In our tests on 61 crystals, our DFT code and VASP agreed within 0.05 eV on a centre and 1 point on a share nine times in ten, but another choice of orbitals often changes a share by 10 to 60% of itself, and typically moves a centre by 0.1 eV, or by 0.3 for an early metal's d and 0.7 for a metal's p."}, "notes": ["Our DFT code projects the states on free atoms' orbitals, made orthogonal by Löwdin's method, and our own script averages over energy, so counts and shares are approximate.", "A shell's centre is the mean energy of the middle 80% of its filled states, over all its element's atoms, and its marks are the means around their 10% and 90% points. Its count includes its share of the bonds, so a formally empty shell has one too.", "Energies are from the valence-band top, and states are counted down to −12 eV, or −17 for Hf 5d, Sb 5s, Sb 5p, As 4s and As 4p. A shell may have gaps between its marks, so its centre is a mean and needn't be a level. Weight in a distant band can pull a mark far out, and the centre too.", "The shares of the highest filled and the lowest empty state are means over any states that are degenerate with them. Those within 0.3 eV can differ, since a flatter band nearby can outweigh that state.", "The rest of the states lies in shells that aren't named, such as most elements' outer s, or in no orbital, as between the atoms. At the lowest empty state it is so large that the named shells are a poor description. Most metals' empty p shells aren't projected on, so their neighbours' counts and shares take in part of that weight.", "These states are calculated without spin–orbit coupling, which would split Hf 5d and Sb 5p."], "caution": "The crystal's structure or ground state is in some doubt; see the notes after the results.", "values": {"filled_shells": {"Hf 5d": {"electrons_per_atom": 2.9, "centre_eV": -2.57, "lower_mark_eV": -6.6, "upper_mark_eV": -0.6}, "Rh 4d": {"electrons_per_atom": 8.4, "centre_eV": -3.03, "lower_mark_eV": -4.8, "upper_mark_eV": -1.4}, "Sb 5s": {"electrons_per_atom": 1.5, "centre_eV": -10.32, "lower_mark_eV": -10.8, "upper_mark_eV": -6.4}, "Sb 5p": {"electrons_per_atom": 3.6, "centre_eV": -3.66, "lower_mark_eV": -5.7, "upper_mark_eV": -0.9}, "As 4s": {"electrons_per_atom": 1.6, "centre_eV": -11.61, "lower_mark_eV": -12.1, "upper_mark_eV": -7.9}, "As 4p": {"electrons_per_atom": 3.7, "centre_eV": -3.73, "lower_mark_eV": -5.6, "upper_mark_eV": -1.0}}, "shares_within_0.3_eV_of_the_valence_band_top_percent": {"Hf 5d": 73, "Sb 5p": 9, "Rh 4d": 6, "As 4p": 6, "the rest": 5}, "shares_within_0.3_eV_of_the_conduction_band_bottom_percent": {"Hf 5d": 32, "Rh 4d": 24, "As 4s": 12, "Sb 5p": 4, "Sb 5s": 4, "As 4p": 4, "the rest": 20}, "shares_of_the_highest_filled_state_percent": {"Hf 5d": 85, "Sb 5p": 7, "As 4p": 3, "the rest": 5}, "shares_of_the_lowest_empty_state_percent": {"As 4s": 31, "Sb 5s": 14, "Hf 5d": 7, "Rh 4d": 2, "the rest": 46}}, "structure": {"cell": {"a": 10.668, "b": 4.356, "c": 10.671, "beta": 109.49}, "sites": [["Hf", "1a", 0, 0, 0], ["Hf", "1a", 0.2431, 0, 0.7516], ["Hf", "1a", 0.4938, 0, 0.4886], ["Hf", "1a", 0.7483, 0, 0.247], ["Hf", "1b", 0.1208, 0.5, 0.3655], ["Hf", "1b", 0.3688, 0.5, 0.1232], ["Hf", "1b", 0.6267, 0.5, 0.8769], ["Hf", "1b", 0.869, 0.5, 0.6212], ["Rh", "1a", 0.2441, 0, 0.9992], ["Rh", "1a", 0.4968, 0, 0.7473], ["Rh", "1a", 0.7417, 0, 0.4922], ["Rh", "1a", 0.9974, 0, 0.2436], ["Rh", "1b", 0.1198, 0.5, 0.6255], ["Rh", "1b", 0.3693, 0.5, 0.3664], ["Rh", "1b", 0.6256, 0.5, 0.1268], ["Rh", "1b", 0.877, 0.5, 0.8765], ["Sb", "1a", 0.4968, 0, 0.9988], ["Sb", "1a", 0.7471, 0, 0.747], ["Sb", "1a", 0.9963, 0, 0.4962], ["Sb", "1b", 0.3708, 0.5, 0.6214], ["As", "1a", 0.2454, 0, 0.2452], ["As", "1b", 0.1211, 0.5, 0.8738], ["As", "1b", 0.6204, 0.5, 0.3701], ["As", "1b", 0.8731, 0.5, 0.1223]], "relaxed_in": "r²SCAN", "starting_structure": "a calculated one from the Open Quantum Materials Database"}, "ground_state": {"method": "r²SCAN", "program": "our DFT code", "energy_above_hull_meV_per_atom": 17, "magnetic_order": "none"}, "notes_on_the_results": {"notes": ["The remaining notes are on the crystal's structure and ground state.", "Without spin–orbit coupling, a narrow gap in r²SCAN of a compound of Sb, Te, Hg or Tl can be too wide as well as too narrow."]}, "run_times": {"this_property": ["Our DFT code, r²SCAN single point with density of states (24 atoms, 54 k-points, 468-point k-mesh for the density of states): 4.8 min on 16 vCPUs (AMD EPYC)."]}}